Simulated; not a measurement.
{"formula": "HgPuSnCl6", "space_group": "P312", "property": "a calculation that gave no result", "of": {"calculation": "an absorption spectrum", "settings": {"gap": "HSE06", "wavelength": 589, "thickness": 500}}, "method": {"name": "an absorption spectrum, for the crystal as relaxed in r²SCAN+rVV10", "program": "dft"}, "notes": ["The remaining notes are on the crystal's structure and ground state.", "A partly filled 5f shell has several states in r²SCAN, and a calculation can end in one that is up to 0.1 eV per atom above the lowest, with another gap and another ranking of the magnetic orders.", "The ground state leaves out spin–orbit coupling, which may narrow its gap.", "r²SCAN+rVV10 can choose the wrong magnetic order, or give one to a crystal that really has none."], "caution": "The crystal's structure or ground state is in some doubt; see the notes after the results.", "structure": {"cell": {"a": 7.24, "c": 6.038}, "sites": [["Hg", "1a", 0, 0, 0], ["Pu", "1d", "1/3", "2/3", 0.5], ["Sn", "1f", "2/3", "1/3", 0.5], ["Cl", "6l", 0.0105, 0.359, 0.2545]], "relaxed_in": "r²SCAN+rVV10", "starting_structure": "a calculated one from the Alexandria database"}, "ground_state": {"method": "r²SCAN+rVV10", "program": "dft", "energy_above_hull_meV_per_atom": 185, "magnetic_order": "antiferromagnetic"}, "notes_on_the_results": {"notes": ["The electrons settled in another state when the spectrum was calculated.", "The remaining notes are on the crystal's structure and ground state.", "The crystal's relaxation moved far from the starting structure.", "The crystal's strongest bonds, judged by their lengths, formed layers before its relaxation, and now form a three-dimensional network.", "The ground state's moments on plutonium are the spins alone, without the orbital moments that spin–orbit coupling brings. The real moments on plutonium, and their order, may be quite different, or they may vanish.", "In its magnetic order, a distortion strains the crystal by up to 0.6% and shifts atoms by up to 0.02 Å, which is averaged out in the structure that is given.", "In r²SCAN+rVV10, a gap as narrow as this crystal's is often half the real one, or less.", "A further run with spin–orbit coupling ended with markedly other moments than the ground state's, which may or may not be the coupling's doing."]}, "run_times": {"this_calculation": ["r²SCAN+rVV10 single point with independent-particle optics (18 atoms, 72 k-points, 1 k-point for the optics, 48 empty bands, spin-polarised): 4.2 min on 16 vCPUs (Intel Xeon)."]}}